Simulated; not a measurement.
{"conductor": "CoSi2 (fluorite)", "boundary": "Σ9 (111)/(-1-15)[1-10] asymmetric tilt boundary", "disorientation_deg": 38.9, "series": ["The resistance of grain boundaries in CoSi2 (fluorite): the misorientation of the (114) twin, on other planes through [1-10]", "The resistance of the Σ9 (111)/(-1-15)[1-10] asymmetric tilt boundary in cubic conductors"], "method": "Landauer transmission at zero bias between two semi-infinite perfect crystals, from plane-wave PAW DFT in our DFT code, in r²SCAN, PBEsol and LAK (the meta-GGA of Lebeda, Aschebrock and Kümmel), all on one structure. The junction's potential comes from a slab of 143 atoms, with about 15 Å or more of each crystal, k-points that span 38 Å or more, a Gaussian smearing of 0.1 eV and no search for lower electronic states. The program then solved that slab again with Fermi–Dirac occupations at 300 K, on k-points that it chose for an error of 1% in the resistance (253 inequivalent ones in r²SCAN, where the table of runs counts the first run's). Each crystal's potential comes from a bulk run of its own. The plane waves fade out smoothly around 510 eV in r²SCAN, 390 eV in PBEsol and 570 eV in LAK. The conductance per area, G, is averaged over the electrons' energies at 300 K, with the atoms at rest, and is summed over 466 inequivalent k-points in r²SCAN, which the program refined. With G₁ and G₂ the perfect crystals' ballistic conductances, the specific resistance is 1/G − (1/G₁ + 1/G₂)/2, a formula that takes the arriving electrons' directions to be randomised. 1 fΩ m² is 10⁻¹⁵ Ω m².", "structure_found_by": "The clean boundary is flat, ordered and at 0 K. 436 trials on interatomic potentials, ranked by the learned potential PET-MAD, proposed its forms, at the crystal's own composition. r²SCAN relaxed the best in a periodic bicrystal, whose boundaries are about 13 Å apart, and this is the lowest that ended soundly, or the simplest that ties with it. It was then set between two perfect crystals at r²SCAN's lattice, which were held at the offset of that bicrystal's grains, and r²SCAN relaxed the 19 Å between them again, in a slab with about 7 Å or more of each.", "tests": "On 15 ordered grain boundaries in 11 conductors, 25 Å of each crystal in the slab changed the resistance by at most 0.5%. Relaxing a region about 10 Å thicker around each of those boundaries changed its resistance by at most 2%. As a second code, SIESTA with TBtrans repeated 200 of our smaller ordered boundaries in PBEsol, on the same structures and by the same formula. Of those, 95 had a guest, and 183 were drawn at random. It gave no result on 2 more. Our DFT code's whole resistance differed from SIESTA's by a median 1.3%, and by at most 20%.", "lab_check": "We found no usable measurement of the resistance of a boundary or fault in such a compound. On elemental metals' clean boundaries this method missed its lab check, as in earlier studies, since real polycrystals resisted up to several times as much.", "results": {"r²SCAN": {"specific_resistance_fOhm_m2": 1.72, "conductance_per_fOhm_m2": 0.338, "perfect_crystal's_ballistic_conductance_per_fOhm_m2": {"lower grain": 0.824, "upper grain": 0.795}, "percent_of_channels_reflected": {"lower grain": 59.0, "upper grain": 57.5}, "percent_that_must_reflect_for_want_of_a_channel_at_the_same_wavevector_of_this_cell": {"lower grain": 8.0, "upper grain": 4.0}, "program's_estimate_of_the_k_sum's_error_in_the_conductance_percent": 0.6}, "PBEsol": {"specific_resistance_fOhm_m2": 1.67, "conductance_per_fOhm_m2": 0.3459, "perfect_crystal's_ballistic_conductance_per_fOhm_m2": {"lower grain": 0.832, "upper grain": 0.805}, "percent_of_channels_reflected": {"lower grain": 58.4, "upper grain": 57.1}, "percent_that_must_reflect_for_want_of_a_channel_at_the_same_wavevector_of_this_cell": {"lower grain": 8.0, "upper grain": 5.0}, "program's_estimate_of_the_k_sum's_error_in_the_conductance_percent": 0.6}, "LAK": {"specific_resistance_fOhm_m2": 1.78, "conductance_per_fOhm_m2": 0.3304, "perfect_crystal's_ballistic_conductance_per_fOhm_m2": {"lower grain": 0.817, "upper grain": 0.787}, "percent_of_channels_reflected": {"lower grain": 59.6, "upper grain": 58.0}, "percent_that_must_reflect_for_want_of_a_channel_at_the_same_wavevector_of_this_cell": {"lower grain": 8.0, "upper grain": 4.0}, "program's_estimate_of_the_k_sum's_error_in_the_conductance_percent": 0.6}}, "range_across_methods_as_percent_of_their_mean": 6.4, "resistivity_that_one_such_boundary_across_a_line_every_10_nm_would_add_uOhm_cm": {"r²SCAN": 17.2, "PBEsol": 16.7, "LAK": 17.8}, "copper_calculated_likewise": {"boundary": "Σ5 (210)[001] symmetric tilt boundary", "specific_resistance_fOhm_m2": {"r²SCAN": 0.142, "PBEsol": 0.14, "LAK": 0.146}, "this_boundary's_over_that": {"r²SCAN": 12, "PBEsol": 12, "LAK": 12}}, "the_boundary": {"about": "In r²SCAN, for the clean boundary in the periodic bicrystal. A bond joins unlike atoms within 2.88 Å. An atom is disturbed if its neighbours lie, as a root mean square, over a tenth of the shortest bond from their places in either grain.", "lattice_constants_A": [5.316, 5.316, 5.316], "energy_J_m2": 1.015, "excess_volume_A3_per_A2": 0.25, "repeat's_area_A2": 36.7, "the_boundary's_plane_is": "no mirror or glide plane", "disturbed_atoms_per_nm2": 46.3, "net_bonds_missing_per_nm2": 5.4, "shortest_distances_A": {"bicrystal": {"Co–Co": 2.35, "Co–Si": 2.19, "Si–Si": 2.41}, "bulk": {"Co–Co": 3.76, "Co–Si": 2.3, "Si–Si": 2.66}}}, "its_electrons": {"method": "r²SCAN", "percent_reflected_at_0.15_eV_below_the_Fermi_level_at_it_and_0.15_eV_above": [56, 58, 60], "least_and_most_Bader_charge_e": {"between_the_crystals": {"Si": [0.25, 0.63], "Co": [-1.2, -0.73]}, "in_the_lower_crystal": {"Si": 0.57, "Co": -1.16}}}, "structure": {"repeat_in_the_plane_A": [[3.7587, 0.0, 0.0], [1.8793, 9.7653, 0.0]], "lower_crystal": {"fills_the_heights_below_A": 3.131, "vectors_A": [[1.8793, -3.2551, 0.0], [3.7587, 0.0, 0.0], [1.8793, -1.085, 3.0689]], "atoms_A": [["Co", 0.94, 2.713, -1.473], ["Si", 0.94, 2.713, 0.829], ["Si", 0.94, 2.713, 5.432]]}, "atoms_between_A": [["Si", 2.819, 1.619, 3.903], ["Si", 2.819, 8.134, 3.897], ["Si", 0.94, 4.87, 3.901], ["Co", 0.94, 0.538, 4.664], ["Co", 4.698, 7.049, 4.653], ["Co", 2.819, 3.783, 4.673], ["Si", 0.94, 2.703, 5.455], ["Si", 4.698, 9.217, 5.43], ["Si", 2.819, 5.96, 5.406], ["Si", 4.698, 7.038, 6.952], ["Si", 0.94, 0.529, 6.968], ["Si", 2.819, 3.764, 6.983], ["Co", 2.819, 5.945, 7.689], ["Co", 4.698, 9.217, 7.729], ["Co", 0.94, 2.681, 7.77], ["Si", 2.819, 8.109, 8.481], ["Si", 0.94, 4.879, 8.515], ["Si", 2.819, 1.611, 8.579], ["Si", 2.819, 5.928, 9.986], ["Si", 4.698, 9.153, 9.996], ["Si", 0.94, 2.716, 10.064], ["Co", 2.819, 8.062, 10.783], ["Co", 4.698, 4.906, 10.795], ["Co", 2.819, 1.59, 10.924], ["Si", 0.94, 0.532, 11.444], ["Si", 2.819, 3.856, 11.641], ["Si", 4.698, 7.004, 11.806], ["Si", 2.819, 8.422, 12.955], ["Co", 0.94, 4.554, 13.116], ["Si", 2.819, 0.675, 13.22], ["Si", 0.94, 2.522, 14.02], ["Co", 4.698, 8.139, 14.046], ["Si", 2.819, 4.247, 14.394], ["Si", 4.698, 5.996, 14.912], ["Co", 2.819, 1.985, 15.089], ["Si", 2.819, 7.78, 15.408], ["Si", 4.698, 9.578, 15.882], ["Co", 2.819, 5.637, 16.199], ["Si", 0.94, 1.653, 16.441], ["Si", 2.819, 3.446, 16.918], ["Co", 2.819, 9.245, 17.161], ["Si", 4.698, 5.268, 17.455], ["Si", 2.819, 7.086, 17.977], ["Co", 0.94, 3.095, 18.212], ["Si", 4.698, 8.892, 18.456], ["Si", 0.94, 0.917, 18.972], ["Co", 4.698, 6.723, 19.244], ["Si", 2.819, 2.735, 19.491], ["Si", 0.94, 4.545, 20.006], ["Co", 2.819, 0.565, 20.251], ["Si", 2.819, 6.347, 20.518], ["Si", 4.698, 8.165, 21.03], ["Co", 2.819, 4.18, 21.278], ["Si", 0.94, 0.204, 21.531]], "upper_crystal": {"fills_the_heights_above_A": 21.79, "vectors_A": [[3.7587, 0.0, 0.0], [1.8793, 9.7653, 0.0], [0.0, 3.6168, 1.023]], "atoms_A": [["Co", 4.698, 15.395, 16.164], ["Si", 4.698, 13.225, 16.931], ["Si", 4.698, 8.885, 18.465]]}}, "run_times": ["r²SCAN relaxation between two leads, in our DFT code (96 atoms): 14 s on one H200.", "r²SCAN transmission in our DFT code (143 atoms): 333 s on one H200.", "PBEsol transmission in our DFT code (143 atoms): 208 s on one H200.", "LAK transmission in our DFT code (143 atoms): 399 s on one H200."]}